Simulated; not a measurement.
{"formula": "Hf3O3N2", "space_group": "Cm", "property": "effective masses", "method": {"name": "r²SCAN without spin–orbit coupling or phonons, as the bare bands' conductivity masses, averaged over each edge's carriers at 300 K", "program": "The DFT code and BoltzTraP2 26.3.1", "known_error": "In our tests against HSE06 with spin–orbit coupling, r²SCAN's mean masses were 8% off for the electrons of 12 semiconductors and 13% off for the holes of nine, which were mostly too light."}, "notes": ["A carrier's mass is the harmonic mean over directions.", "The distance to the next band is the least at one k-point, among the states within 0.1 eV of the edge.", "Values are capped at 50 mₑ. A heavier mass is only rough, and the interpolation's noise can make it far too light.", "Coordinates of k are in the reciprocal axes of the conventional cell.", "The remaining notes are on the crystal's structure and ground state.", "The gap in r²SCAN is typically 20 to 30% too narrow, by our tests."], "caution": "The crystal's structure or ground state is in some doubt; see the notes after the results.", "structure": {"cell": {"a": 10.568, "b": 3.988, "c": 10.609, "beta": 90.64}, "sites": [["Hf", "2a", 0, 0, 0], ["Hf", "2a", 0.0063, 0, 0.3844], ["Hf", "2a", 0.055, 0, 0.6908], ["Hf", "2a", 0.6798, 0, 0.1912], ["Hf", "2a", 0.7188, 0, 0.4992], ["Hf", "2a", 0.7263, 0, 0.8844], ["O", "2a", 0.1095, 0, 0.1823], ["O", "2a", 0.5532, 0, 0.0202], ["O", "2a", 0.6149, 0, 0.6883], ["O", "2a", 0.8179, 0, 0.3276], ["O", "2a", 0.9054, 0, 0.8198], ["O", "2a", 0.9073, 0, 0.5551], ["N", "2a", 0.1588, 0, 0.8652], ["N", "2a", 0.1623, 0, 0.5205], ["N", "2a", 0.5637, 0, 0.3606], ["N", "2a", 0.8168, 0, 0.0552]], "relaxed_in": "r²SCAN", "starting_structure": "a calculated one from the Alexandria database"}, "values": {"electron_mass_mₑ": 1.2, "electron_masses_by_direction_mₑ": {"along b": 0.58, "at 13° from a": 1.8, "at 13° from the normal to the ab plane": 8.5}, "electron_density_of_states_mass_mₑ": 1.7, "effective_density_of_conduction_states_at_300_K_per_cm3": 5.8e+19, "conduction_bottom_at": "zone-boundary point k = (1, 0, −0.5)", "distance_to_the_next_conduction_band_eV": 0.04, "hole_mass_mₑ": 1.5, "hole_masses_by_direction_mₑ": {"along b": 0.69, "at 18° from [10−1]": 1.7, "at 19° from [101]": "over 50"}, "hole_density_of_states_mass_mₑ": 6.0, "effective_density_of_valence_states_at_300_K_per_cm3": 3.7e+20, "valence_top_at": "near k = (0.99, 0.23, −0.01)", "distance_to_the_next_valence_band_eV": 0.2}, "ground_state": {"method": "r²SCAN", "program": "dft", "energy_above_hull_meV_per_atom": 58, "magnetic_order": "none"}, "notes_on_the_results": {"notes": ["The valence band comes within 0.02 eV of its top at a point near k = (0.76, 0.23, −0.18) too.", "Holes, whose edge lies at a point near k = (0.99, 0.23, −0.01): 0.69 mₑ along b, 1.67 at 18° from [10−1] and 110 at 19° from [101], with a harmonic mean of 1.46. Their band comes within 0.02 eV of that edge at a point near k = (0.76, 0.23, −0.18). Their density-of-states mass, with all bands and valleys, is 5.98 mₑ. At the edge's own wavevector, the next band lies 0.47 eV lower. Among the states within 0.1 eV of the edge, that vertical distance falls to about 0.20 eV.", "The remaining notes are on the crystal's structure and ground state.", "The crystal lies 58 meV per atom above another structure of this formula, one from our own calculations in space group Cmc2_1."]}, "run_times": {"this_property": ["r²SCAN single point with band energies, 5 runs (16 atoms, 48 k-points): from 19 s (bands at 82 k-points) to 45 s (bands at 320 k-points) on 16 vCPUs (AMD EPYC), summing to 2.8 min.", "r²SCAN single point with band energies (16 atoms, 48 k-points, bands at 1 k-point): 18 s on 4 vCPUs (AMD EPYC).", "BoltzTraP2, band interpolation and Boltzmann transport (16 atoms, 6 bands, 593 irreducible k-points): 7 s on 4 vCPUs (Intel Xeon).", "Together these used 46 vCPU-minutes."]}}